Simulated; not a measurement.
{"formula": "Rb2KBiF6", "space_group": "Fm-3m", "property": "electronic permittivity and Born charges", "method": {"name": "HSE06 perturbation theory, with the ions held, on the structure from r²SCAN", "program": "dft", "known_error": "In our tests of HSE06 on 19 crystals without moments, the electronic permittivity was typically 2% from the measured one, and at worst 35% too low."}, "notes": ["The indices and the reflectance, at normal incidence, hold well below the gap and above the vibrations, and the polarisability is by Clausius and Mossotti's relation.", "Tensors have x along a and y in the plane of a and b, and a Born tensor is that of the atom at its site's listed position, with a row for each direction of the field.", "The values leave out spin–orbit coupling.", "The remaining notes are on the crystal's structure and ground state.", "A real form can lie above another if it is made at high pressure or temperature. DFT can also misrank two forms, as r²SCAN puts rutile above anatase, and hcp Co above bcc.", "Without spin–orbit coupling, the gap in r²SCAN of a compound of Pb, Bi or Po can be far wider than the real one, as it is in PbTe and Bi₂Te₃.", "With spin–orbit coupling a gap in r²SCAN is usually too narrow, so it needn't be nearer the real one than the gap without."], "caution": "Some of these results are doubtful; see the notes after them.", "values": {"electronic_permittivity": 2.09, "refractive_index": 1.45, "principal_refractive_indices": [1.445, 1.445, 1.445], "birefringence": 0.0, "reflectance_below_the_gap": 0.033, "electronic_polarisability_Å3_per_formula_unit": 13.6, "electronic_permittivity_tensor": [[2.09, 0, 0], [0, 2.09, 0], [0, 0, 2.09]], "born_charges_e": [{"site": "Rb", "mean": 1.21}, {"site": "K", "mean": 1.27}, {"site": "Bi", "mean": 3.63}, {"site": "F", "mean": -1.22, "tensor": [[-2.15, 0, 0], [0, -0.75, 0], [0, 0, -0.75]]}]}, "structure": {"cell": {"a": 9.486}, "sites": [["Rb", "8c", 0.25, 0.25, 0.25], ["K", "4a", 0, 0, 0], ["Bi", "4b", 0.5, 0.5, 0.5], ["F", "24e", 0.2633, 0, 0]], "relaxed_in": "r²SCAN", "starting_structure": "a measured one from the Crystallography Open Database"}, "ground_state": {"method": "r²SCAN", "program": "dft", "energy_above_hull_meV_per_atom": 50, "magnetic_order": "none"}, "notes_on_the_results": {"notes": ["The structure's stability wasn't tested in HSE06. In r²SCAN a vibration at Γ is imaginary, at 95i cm⁻¹.", "The remaining notes are on the crystal's structure and ground state.", "Another structure of this formula, one from Alexandria in space group P2_1/c, lies 43 meV per atom below the crystal."]}, "run_times": {"this_property": ["HSE06 single point (10 atoms, 16 k-points): 9 s on 16 vCPUs (AMD EPYC).", "HSE06 DFPT permittivity and Born charges with their ground state (10 atoms, 16 k-points, further k-points of its own for the field's response): 25 s on 16 vCPUs (AMD EPYC).", "Together these used 9.1 vCPU-minutes."]}}